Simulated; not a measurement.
{"material": "amorphous SiO₂/largely crystalline HfO₂ with an oxide layer of 50% Ca and 50% U", "family": "dipole layers between amorphous silica and largely crystalline hafnia", "design": {"dopant": "U", "codopant": "Ca", "share": 50}, "added_cations_1e14_per_cm2": {"Ca": 3.63, "U": 3.63}, "method": "Learned potentials made this structure. NEP89 quenched the two films, and PET-MAD relaxed them, and then, with every mass set to 25 u, melted the middle of the stack at 5000 K, held it at 3200 K for 4.5 ps, cooled it to 1400 K in 9 ps and then to 100 K, and relaxed it. r²SCAN at 500 eV (PAW, Γ point, dipole correction) then relaxed it for up to 12 steps, towards 0.12 eV/Å. Atoms tagged 0 stayed where the potentials put them, and those tagged 2 moved as one body. The undoped stacks' and crystalline oxides' values were calculated beforehand in the DFT code, with the same PAW files. A threshold shift is the vacuum step of a blank, which is the same stack with a layer of HfO₂, less this stack's.", "check_against_measurements": "This method missed its check: for six elements, differences between mean shifts were 0.32 V off, where 0.25 was allowed and predicting no change gives 0.44. That supports a large change's direction, and not its size. The other quantities are unchecked. No measured shift was compared for Ca. No measured shift was compared for U.", "limits": "There is no silicon channel, gate metal or fixed charge, and the layer was put at the interface by hand. The potentials have no explicit long-range electrostatics. PET-MAD's energies favour large dipoles more than r²SCAN's do, so it probably exaggerates differences between layers. The slab's free faces can set its gap. The melt's height is fixed by an assumed volume for each oxide, which the added thickness mostly repeats.", "note": "This is one small glass. Its step scatters from glass to glass by 0.6 to 1.2 V, depending on the layer, so only the mean of many is a prediction. A state's shares are as the DFT code divides it among the atoms, and another division would give other shares.", "zero_of_the_shifts": "The blank only adds HfO₂ to HfO₂, which should shift nothing, yet its vacuum step lies 0.26 ± 0.05 V from that of the stack with no layer, for an unknown cause. So the zero of these shifts is unsure by about that much, and those from the blank were mostly more negative than the measured ones.", "threshold_shift_of_all_cells_V": {"mean": -0.321, "standard_error": 0.074, "cells": 124, "mean_from_the_stack_with_no_layer": -0.041}, "r2SCAN": {"vacuum_step_hafnia_less_silica_eV": -0.974, "slab_gap_eV": 1.81, "highest_filled_state_shares": {"O": 0.94, "Si": 0.05, "Hf": 0.0, "U": 0.01, "Ca": 0.01}, "lowest_empty_state_shares": {"O": 0.12, "Si": 0.0, "Hf": 0.0, "U": 0.88, "Ca": 0.0}, "threshold_shift_V": -0.415, "largest_force_left_eV_per_angstrom": 0.081, "dopants": {"Ca": {"effective_coordination_number": 4.51, "oxygen_bond_angstrom": 2.345, "share_of_its_oxygens_on_Si": 0.68, "share_of_its_oxygens_on_Hf": 0.26}, "U": {"effective_coordination_number": 5.29, "oxygen_bond_angstrom": 2.079, "share_of_its_oxygens_on_Si": 0.05, "share_of_its_oxygens_on_Hf": 0.7}}, "Si_O_Si_bridges": 42, "oxygens_on_one_Si": 12, "O_O_bonds": 0}, "structure_from_the_learned_potentials": {"cell_angstrom": [10.5, 10.5, 29.0], "elements": "O O O Si O O Si Si O O O O O O Si O O Si Si O O O Si O O Si Si Si Si O O O Si Si O O O O O O O O O Si O Si O O O O O O Si Si Si O Si O Si O Si O O Si O Si Si O O O O O O O Hf O O O Hf O O O Hf O O O O Hf Hf Hf O Hf Hf Hf O Hf Hf O Hf O Hf Hf O O O Hf Hf O O O O O Hf O O O Hf O O O Hf Hf O Hf O Hf Hf O O O O O O O O O Hf O O O O O O O O O U O U O U Ca O Ca O O O O O O O O O O U Ca O Ca", "tags": "001010111011001110000110000011110101011110001100110011000111111100001100212122211211121222112121112111212212211112122212222121111112221122221212111111111111111111111111", "positions_angstrom": [[1.993, 1.491, 8.617], [4.124, 2.274, 7.22], [2.302, 10.18, 11.746], [9.264, 4.665, 5.696], [10.321, 1.747, 16.005], [5.684, 2.677, 5.188], [4.637, 10.094, 9.264], [3.818, 4.342, 10.765], [4.726, 0.7, 12.524], [8.797, 4.752, 7.25], [7.27, 8.754, 12.154], [0.695, 5.787, 9.526], [2.145, 7.383, 7.68], [10.11, 0.345, 8.372], [6.602, 5.59, 10.302], [6.958, 8.196, 20.015], [3.534, 3.68, 9.337], [0.971, 0.713, 7.609], [4.201, 2.12, 5.614], [4.209, 0.537, 5.252], [8.827, 8.846, 5.705], [6.518, 2.375, 11.281], [8.694, 10.32, 8.947], [0.707, 1.694, 6.327], [6.186, 9.282, 5.685], [2.077, 8.446, 6.447], [9.853, 7.606, 6.015], [4.667, 9.713, 6.073], [5.019, 1.773, 11.308], [4.623, 2.869, 18.369], [7.51, 5.235, 11.585], [6.749, 4.84, 8.858], [0.854, 7.152, 8.645], [8.119, 2.205, 10.769], [7.365, 2.613, 7.319], [5.061, 5.344, 10.735], [4.688, 10.034, 7.661], [3.47, 9.096, 9.745], [0.22, 5.673, 12.169], [1.01, 8.343, 9.834], [7.664, 1.292, 16.4], [10.065, 7.369, 7.641], [2.804, 2.816, 5.041], [7.881, 3.848, 8.237], [4.51, 1.101, 9.911], [1.5, 6.815, 16.065], [1.689, 9.894, 7.052], [1.978, 3.761, 7.318], [0.799, 3.371, 10.968], [6.882, 7.162, 10.04], [3.549, 8.567, 5.772], [7.71, 10.076, 7.708], [2.275, 8.798, 10.79], [1.024, 4.914, 10.907], [2.926, 2.761, 8.187], [8.186, 3.61, 5.022], [1.425, 3.113, 5.933], [5.989, 9.577, 9.925], [0.062, 5.4, 13.804], [7.977, 0.89, 9.857], [7.126, 8.68, 10.565], [10.305, 3.905, 14.265], [1.671, 5.725, 17.229], [3.363, 10.351, 13.014], [9.304, 6.249, 5.279], [7.235, 2.443, 5.697], [7.643, 9.903, 6.098], [7.726, 0.898, 5.406], [8.564, 3.297, 9.607], [2.589, 5.195, 11.311], [0.268, 4.088, 5.362], [0.856, 7.983, 5.464], [8.316, 4.847, 23.925], [9.474, 8.524, 20.335], [1.772, 3.095, 23.549], [7.507, 2.753, 14.316], [8.314, 1.348, 23.921], [0.3, 10.096, 22.164], [9.687, 8.345, 22.45], [6.898, 5.22, 19.381], [1.753, 4.908, 20.015], [0.298, 3.097, 22.162], [3.14, 10.201, 16.15], [1.762, 8.338, 19.554], [9.347, 4.722, 20.248], [3.023, 10.102, 21.966], [4.243, 8.364, 20.363], [1.772, 10.096, 23.551], [1.773, 6.594, 23.545], [7.023, 6.595, 23.553], [3.945, 1.296, 20.352], [3.173, 3.142, 19.782], [4.439, 8.347, 22.447], [6.01, 1.309, 17.597], [3.067, 8.348, 23.917], [8.057, 10.11, 19.754], [8.471, 6.711, 19.831], [9.325, 1.375, 20.368], [7.019, 3.095, 23.55], [1.402, 0.697, 19.47], [8.249, 2.937, 19.773], [0.35, 4.713, 18.523], [0.624, 1.346, 23.977], [8.59, 7.765, 17.983], [3.067, 4.845, 23.916], [9.686, 1.346, 22.45], [2.999, 10.016, 19.845], [5.875, 8.349, 23.978], [5.548, 3.094, 22.159], [4.139, 6.671, 18.44], [7.013, 3.274, 17.629], [1.628, 3.088, 18.446], [3.259, 7.167, 13.673], [3.025, 6.597, 21.961], [4.681, 6.003, 13.618], [5.551, 6.597, 22.163], [4.434, 1.345, 22.45], [0.626, 4.848, 23.975], [7.295, 5.018, 15.46], [8.274, 10.096, 21.966], [7.022, 10.096, 23.55], [9.684, 4.846, 22.45], [8.317, 8.346, 23.923], [5.508, 8.281, 18.615], [0.626, 8.343, 23.976], [2.806, 6.588, 19.888], [0.061, 8.504, 18.315], [6.917, 1.44, 19.562], [9.499, 10.262, 18.312], [9.015, 1.988, 12.028], [6.344, 6.883, 17.33], [8.273, 6.596, 21.967], [0.301, 6.595, 22.156], [5.874, 4.846, 23.974], [9.552, 3.004, 18.169], [0.105, 7.598, 16.359], [4.438, 4.845, 22.445], [5.873, 1.345, 23.976], [3.02, 3.091, 21.962], [3.065, 1.347, 23.925], [4.252, 4.811, 20.271], [8.27, 3.099, 21.966], [9.289, 5.235, 16.948], [5.553, 10.097, 22.157], [5.055, 0.371, 15.985], [10.414, 6.593, 19.081], [8.311, 6.792, 16.11], [6.62, 9.944, 18.205], [8.434, 3.112, 15.915], [2.535, 0.448, 14.242], [5.528, 4.927, 17.946], [6.258, 4.489, 13.366], [4.147, 3.082, 11.762], [0.46, 2.191, 12.81], [3.984, 9.682, 18.106], [4.141, 9.03, 13.62], [2.507, 1.386, 16.831], [9.35, 6.422, 14.122], [2.482, 7.678, 11.91], [2.726, 7.846, 15.66], [4.563, 4.736, 16.446], [8.627, 8.979, 9.889], [1.443, 6.082, 14.507], [1.32, 9.736, 17.186], [0.628, 1.253, 17.72], [6.359, 9.9, 14.094], [7.565, 8.271, 15.209], [8.798, 7.017, 12.036]]}, "structure_after_r2SCAN": {"cell_angstrom": [10.5, 10.5, 29.0], "elements": "O O O Si O O Si Si O O O O O O Si O O Si Si O O O Si O O Si Si Si Si O O O Si Si O O O O O O O O O Si O Si O O O O O O Si Si Si O Si O Si O Si O O Si O Si Si O O O O O O O Hf O O O Hf O O O Hf O O O O Hf Hf Hf O Hf Hf Hf O Hf Hf O Hf O Hf Hf O O O Hf Hf O O O O O Hf O O O Hf O O O Hf Hf O Hf O Hf Hf O O O O O O O O O Hf O O O O O O O O O U O U O U Ca O Ca O O O O O O O O O O U Ca O Ca", "tags": "001010111011001110000110000011110101011110001100110011000111111100001100212122211211121222112121112111212212211112122212222121111112221122221212111111111111111111111111", "positions_angstrom": [[1.993, 1.491, 8.617], [4.124, 2.274, 7.22], [2.207, 10.259, 11.545], [9.264, 4.665, 5.696], [10.008, 1.706, 15.529], [5.684, 2.677, 5.188], [4.61, 10.157, 9.241], [3.823, 4.413, 10.708], [4.657, 0.751, 12.382], [8.797, 4.752, 7.25], [7.238, 8.762, 12.11], [0.731, 5.764, 9.474], [2.145, 7.383, 7.68], [10.11, 0.345, 8.372], [6.576, 5.682, 10.183], [6.736, 8.234, 19.564], [3.529, 3.721, 9.306], [0.971, 0.713, 7.609], [4.201, 2.12, 5.614], [4.209, 0.537, 5.252], [8.827, 8.846, 5.705], [6.539, 2.391, 11.228], [8.691, 10.339, 8.935], [0.707, 1.694, 6.327], [6.186, 9.282, 5.685], [2.077, 8.446, 6.447], [9.853, 7.606, 6.015], [4.667, 9.713, 6.073], [5.026, 1.847, 11.214], [4.399, 2.927, 17.865], [7.505, 5.341, 11.447], [6.727, 4.853, 8.792], [0.854, 7.152, 8.645], [8.144, 2.201, 10.732], [7.365, 2.613, 7.319], [5.039, 5.443, 10.643], [4.688, 10.034, 7.661], [3.438, 9.136, 9.65], [0.196, 5.694, 12.027], [0.937, 8.368, 9.782], [7.291, 1.319, 15.814], [10.065, 7.369, 7.641], [2.804, 2.816, 5.041], [7.881, 3.848, 8.237], [4.476, 1.194, 9.825], [1.382, 6.904, 15.866], [1.689, 9.894, 7.052], [1.978, 3.761, 7.318], [0.859, 3.345, 10.957], [6.829, 7.254, 9.891], [3.549, 8.567, 5.772], [7.71, 10.076, 7.708], [2.229, 8.856, 10.667], [1.045, 4.888, 10.85], [2.926, 2.761, 8.187], [8.186, 3.61, 5.022], [1.425, 3.113, 5.933], [5.94, 9.684, 9.97], [-0.021, 5.449, 13.64], [7.939, 0.941, 9.768], [7.07, 8.736, 10.533], [10.223, 3.972, 14.13], [1.579, 5.928, 17.126], [3.225, 10.512, 12.813], [9.304, 6.249, 5.279], [7.235, 2.443, 5.697], [7.643, 9.903, 6.098], [7.726, 0.898, 5.406], [8.58, 3.338, 9.61], [2.592, 5.231, 11.299], [0.268, 4.088, 5.362], [0.856, 7.983, 5.464], [8.085, 4.873, 23.445], [9.248, 8.587, 19.874], [1.541, 3.12, 23.069], [7.53, 2.962, 13.907], [8.083, 1.374, 23.44], [0.07, 10.121, 21.683], [9.456, 8.37, 21.97], [6.709, 5.278, 18.871], [1.526, 4.904, 19.649], [0.068, 3.122, 21.682], [2.963, 10.213, 15.734], [1.569, 8.359, 19.125], [9.114, 4.7, 19.771], [2.792, 10.128, 21.486], [4.024, 8.393, 19.876], [1.542, 10.121, 23.071], [1.542, 6.62, 23.064], [6.792, 6.62, 23.072], [3.766, 1.325, 19.857], [2.946, 3.16, 19.315], [4.208, 8.373, 21.967], [5.765, 1.344, 17.218], [2.836, 8.373, 23.437], [7.838, 10.145, 19.305], [8.208, 6.727, 19.397], [9.092, 1.417, 19.876], [6.788, 3.12, 23.069], [1.216, 0.783, 19.089], [7.968, 2.947, 19.315], [0.103, 4.748, 18.19], [0.393, 1.372, 23.497], [8.383, 7.805, 17.583], [2.836, 4.87, 23.435], [9.456, 1.371, 21.97], [2.779, 10.06, 19.397], [5.645, 8.375, 23.497], [5.318, 3.12, 21.679], [4.01, 6.687, 17.972], [6.854, 3.216, 17.327], [1.399, 3.147, 17.978], [3.192, 7.252, 13.538], [2.794, 6.622, 21.481], [4.736, 6.284, 13.454], [5.32, 6.623, 21.683], [4.203, 1.37, 21.969], [0.395, 4.874, 23.495], [7.023, 4.993, 15.322], [8.044, 10.121, 21.486], [6.791, 10.121, 23.069], [9.454, 4.871, 21.97], [8.086, 8.371, 23.443], [5.302, 8.338, 18.171], [0.395, 8.368, 23.496], [2.592, 6.576, 19.367], [-0.143, 8.54, 17.974], [6.651, 1.421, 19.19], [9.307, 10.316, 17.866], [9.056, 1.876, 11.952], [6.132, 6.989, 16.83], [8.042, 6.621, 21.487], [0.07, 6.62, 21.675], [5.644, 4.871, 23.494], [9.338, 2.996, 17.685], [-0.033, 7.66, 16.045], [4.207, 4.871, 21.965], [5.642, 1.37, 23.496], [2.789, 3.117, 21.482], [2.834, 1.373, 23.445], [4.037, 4.831, 19.752], [8.04, 3.125, 21.485], [9.173, 5.289, 16.567], [5.322, 10.122, 21.676], [4.805, 0.491, 15.598], [10.159, 6.628, 18.741], [8.107, 6.848, 15.756], [6.449, 9.973, 17.724], [8.306, 3.127, 15.593], [2.308, 0.726, 13.905], [5.335, 4.963, 17.424], [6.124, 4.624, 13.136], [4.22, 3.186, 11.718], [0.47, 2.157, 12.854], [3.813, 9.772, 17.662], [3.842, 9.228, 13.631], [2.232, 1.447, 16.368], [9.239, 6.469, 13.859], [2.466, 7.745, 11.777], [2.604, 7.932, 15.492], [4.311, 4.768, 15.962], [8.605, 9.024, 9.904], [1.36, 6.117, 14.356], [1.157, 9.795, 16.849], [0.438, 1.275, 17.293], [6.426, 10.217, 14.033], [7.51, 8.401, 14.907], [8.875, 7.116, 11.738]]}, "run_times": ["melt and quench of 2 cells with the learned potential PET-MAD, 64 runs (168 atoms): 3,967 to 7,503 s each on 4 vCPUs (AMD EPYC).", "r²SCAN relaxation, 128 runs (168 atoms): 435 to 2,648 s each on 16 vCPUs (AMD EPYC, Intel Xeon).", "HSE06 single point, 4 runs (168 atoms): 721 to 2,052 s each on 16 vCPUs (AMD EPYC, Intel Xeon)."]}